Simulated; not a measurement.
{"formula": "KBaAsS4", "space_group": "P2_1/m", "property": "effective masses", "method": {"name": "r²SCAN+rVV10 without spin–orbit coupling or phonons, as the bare bands' conductivity masses, averaged over each edge's carriers at 300 K", "program": "The DFT code and BoltzTraP2 26.3.1", "known_error": "In our tests against HSE06 with spin–orbit coupling, r²SCAN's mean masses were 8% off for the electrons of 12 semiconductors and 13% off for the holes of nine, which were mostly too light."}, "notes": ["A carrier's mass is the harmonic mean over directions.", "The distance to the next band is the least at one k-point, among the states within 0.1 eV of the edge.", "Coordinates of k are in the reciprocal axes of the conventional cell.", "The remaining notes are on the crystal's structure and ground state.", "The gap in r²SCAN+rVV10 is typically 20 to 30% too narrow, by our tests."], "structure": {"cell": {"a": 6.766, "b": 6.785, "c": 8.99, "beta": 107.4}, "sites": [["K", "2e", 0.2074, 0.25, 0.4271], ["Ba", "2e", 0.2797, 0.25, 0.9596], ["As", "2e", 0.6914, 0.25, 0.7823], ["S", "2e", 0.8409, 0.25, 0.0361], ["S", "2e", 0.9094, 0.25, 0.6506], ["S", "4f", 0.5084, 0.0048, 0.2682]], "relaxed_in": "r²SCAN+rVV10", "starting_structure": "a calculated one from the Alexandria database"}, "values": {"electron_mass_mₑ": 0.95, "electron_masses_by_direction_mₑ": {"along b": 0.5, "at 3° from [10−1]": 1.2, "at 20° from [101]": 2.7}, "electron_density_of_states_mass_mₑ": 1.4, "effective_density_of_conduction_states_at_300_K_per_cm3": 4.2e+19, "conduction_bottom_at": "zone-boundary point k = (0.5, 0, 0)", "distance_to_the_next_conduction_band_eV": 0.29, "hole_mass_mₑ": 0.98, "hole_masses_by_direction_mₑ": {"along b": 0.35, "at 2° from a": 8.0, "at 2° from the normal to the ab plane": 26}, "hole_density_of_states_mass_mₑ": 3.1, "effective_density_of_valence_states_at_300_K_per_cm3": 1.3e+20, "valence_top_at": "zone-boundary point k = (0.5, 0, 0)", "distance_to_the_next_valence_band_eV": 0.14}, "ground_state": {"method": "r²SCAN+rVV10", "program": "dft", "energy_above_hull_meV_per_atom": 0, "magnetic_order": "none"}, "run_times": {"this_property": ["r²SCAN+rVV10 single point with band energies, 6 runs (14 atoms, 24 k-points): from 8 s (bands at 48 k-points) to 31 s (bands at 320 k-points) on 16 vCPUs (Intel Xeon), summing to 1.8 min.", "BoltzTraP2, band interpolation and Boltzmann transport (14 atoms, 6 bands, 736 irreducible k-points): 28 s on 4 vCPUs (AMD EPYC).", "Together these used 31 vCPU-minutes."]}}